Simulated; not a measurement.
{"formula": "SrNiSn3", "space_group": "I4mm", "property": "surface energy and work function", "of": {"face": "(1 0 0)", "termination": "SrNiSn3, with SrNiSn3 at 2.37 Å beneath it as cut"}, "method": {"name": "r²SCAN on a slab", "program": "dft", "known_error": "In our r²SCAN tests, work functions were 0.2 eV too low on average and up to 0.7 (37 faces of 16 crystals), and five elements' mean surface energies within 21% of measurement; compounds' are untested."}, "notes": ["The slab has no spin, so any moment that Ni would take up at the face is left out.", "The surface stress is rough: in our test on one face of a metal, it went from 0.8 to 1.9 N/m with the mesh and the thickness.", "The cut breaks 15.5 Sr–Sn (3.44 to 3.62 Å), 7.7 Sr–Ni (3.78 Å), 3.9 Ni–Sn (2.57 Å) and 3.9 Sn–Sn (3.09 Å) bonds per nm², for the two new faces together.", "The slab is bare and stoichiometric. A learned potential (PET-OMat) chose its cut and starting positions, from which r²SCAN relaxed it. A reconstruction may have been missed, and no other thickness was tried.", "The values leave out spin–orbit coupling."], "values": {"surface_energy_J_per_m2": 0.63, "work_function_eV": 3.82, "tensile_surface_stress_averaged_over_directions_N_per_m": 1.6, "outer_atoms_move_out_from_slab_middle_A": {"Sn": {"least": -0.01, "greatest": 0.16}, "Ni": -0.31, "Sr": -0.09}}, "structure": {"cell": {"a": 4.74, "c": 10.919}, "sites": [["Sr", "2a", 0, 0, 0], ["Ni", "2a", 0, 0, 0.3408], ["Sn", "2a", 0, 0, 0.5688], ["Sn", "4b", 0, 0.5, 0.2499]], "relaxed_in": "r²SCAN", "starting_structure": "a measured one from the Crystallography Open Database", "slab": {"atoms": 30, "thickness_A": 14.2, "surface_cell": {"a": 4.74, "b": 10.92, "gamma": 90.0}}}, "ground_state": {"method": "r²SCAN", "program": "dft", "energy_above_hull_meV_per_atom": 7, "magnetic_order": "none"}, "run_times": {"this_property": ["The learned potential PET-OMat, first guess at the structure, which DFT may not use (5 atoms): 12 s on 4 vCPUs (AMD EPYC).", "The learned potential PET-OMat, screening and relaxations of candidate slabs, 3 runs (at most 112 atoms): from 24 s (1 face) to 3.4 min (12 faces) on 16 vCPUs, summing to 4.2 min.", "r²SCAN relaxation in a fixed cell, 4 runs (cell with vacuum): from 17 s (15 atoms, 64 k-points, 4 steps) to 98 s (40 atoms, 24 k-points, 5 steps) on 16 vCPUs (AMD EPYC), summing to 4.5 min.", "r²SCAN single point, 5 runs: from 36 s (5 atoms, 1,680 k-points) to 2.4 min (40 atoms, 54 k-points, cell with vacuum) on 16 vCPUs (AMD EPYC), summing to 6.3 min.", "r²SCAN single point, 3 runs: from 23 s (5 atoms, 12×12×12 k-mesh) to 64 s (5 atoms, 2,160 k-points) on 4 vCPUs (AMD EPYC), summing to 2.2 min.", "Together these used 4.2 vCPU-hours.", "These runs were for 4 cuts of its faces together."]}}